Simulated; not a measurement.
{"subject": "Diffusion of one Mo adatom on Ta(110) with Au in a quarter of its top layer", "series": ["Adatoms on Ta(110) with Au in a quarter of its top layer, in which the adatom changes", "Mo adatoms on Ta(110), with a solute in a quarter of its top layer, in which the solute changes"], "substrate": "The cell has Au₄Ta₆₀ and one adatom, in 11.41 × 11.41 Å at 109°, and is 22.5 Å high. It was cut from the bcc crystal (a = 3.294 Å in r²SCAN+rVV10), with close-packed rows along x, and its lowest 32 atoms are held. The added element's arrangement is a chosen model, p(2×2), and wasn't compared with others, such as mixed, clustered or misfitted ones. The clean slab was relaxed in each semilocal method, also from one random shake, which found nothing lower by over 0.02 eV. No other reconstruction was tried, whatever the real face does.", "method": {"r²SCAN+rVV10": "Plane-wave PAW in the DFT code, with a cutoff of 450 eV (the middle of a smooth one), 3 × 3 k-points centred on Γ, Gaussian smearing of 0.15 eV extrapolated to zero, and a dipole correction. Spin is collinear, with a free moment. Each site and saddle is converged to 0.03 eV/Å on DFT's own forces, and each saddle's DFT curvature along its path is negative or nearly zero, unless a doubt says otherwise. Forces had an SCF tolerance of 1e-6 eV an atom, which is looser than the default. Each energy had the default, and the program's search for lower electronic states.", "PBEsol": "Converged in the same way at its own lattice constant (-0.4%), with a cutoff of 420 eV. Its points began at r²SCAN+rVV10's, and it had no search of its own for other sites or paths.", "RPBE": "Converged in the same way at its own lattice constant (+1.4%), with a cutoff of 420 eV. Its points began at r²SCAN+rVV10's, and it had no search of its own for other sites or paths.", "search": "The learned potential PET-MAD-S v1.6.0 and then PET-OMAD-S v1.0.0, corrected to this case's 34 r²SCAN+rVV10 points, proposed the structures. From 13 unlike places it found 2 sites and traced 5 paths between sites, and 2 exchanges with one surface atom, of which DFT followed the lowest if it came within about 0.6 eV of the hops. Every energy here is DFT's, but which sites a saddle joins, and the stability of each point in other directions, rest on that corrected potential.", "left_out": "The energies have no zero-point or thermal part, and no spin–orbit coupling. The cell is neutral, and the surface has no defects but those named."}, "known_errors": ["No measurement on a strained, capped, alloyed or partly covered metal was compared. Against 87 measured barriers on flat faces, mostly of metals, r²SCAN+rVV10's median error is 26% (0.08 eV), more often too high than too low, which misses our mark of 20%. Between cases that share an adatom or a substrate and differ by over 0.1 eV, it has the right order in 169 of 186 pairs, with a mean error of 47% of the mean difference. The measurements have errors too, and those of different laboratories sometimes differ severalfold. On the 67 that all three have, the median errors are 25% in r²SCAN+rVV10, 26% in PBEsol and 19% in RPBE.", "Against 26 measured adsorption energies of metal atoms, nearly all on metals, r²SCAN+rVV10's median error is 26% (0.53 eV; always guessing the measured median gives 15%), and it binds too strongly in 21. That misses our mark of 10%.", "A harder search from other starts, begun on another potential, was made for 24 random cases of this sort. It changed none of 31 barriers by over 0.03 eV, and 2 more had a value in only one of the searches. Rearranged structures are only met by chance, and it met one over 0.1 eV below the usual search's lowest in 1 of those cases. In one its lowest site was 1.6 eV (20%) higher.", "In 15 random cases on flat metals, two more layers with a finer k-mesh and more vacuum changed barriers by a mean of 0.01 eV (2% of their mean size) and at most 0.03 eV, and adsorption energies by a mean of 0.04 eV (1% or less of their mean size) and at most 0.14 eV. In 1 case the larger cell gave no barrier. In one more the two cells' lowest sites were unlike structures, 2.8 eV apart.", "In 11 random cases on flat metals, a wider cell changed barriers by a mean of 0.01 eV (3% of their mean size) and at most 0.07 eV, and adsorption energies by a mean of 0.04 eV (1% of their mean size) and at most 0.11 eV. In one more the two cells' lowest sites were unlike structures, 1.1 eV apart."], "meanings": "An adsorption energy is from the clean slab and the free atom, and is negative where the atom binds. A barrier for hopping is the highest saddle on the lowest route that was found from the adatom's lowest site to a copy of it, less that site's energy. A structure counts as rearranged, and not as a site, if an atom of the slab has left its place, or if the adatom lies over 2 Å below where it would touch the slab from above (by covalent radii). In an exchange the adatom takes a surface atom's place, and that atom becomes the adatom. Its barrier also counts from the lowest site.", "energies_eV": {"barrier for hopping, in the easiest direction": {"r²SCAN+rVV10": 1.295, "PBEsol": 1.285, "RPBE": 1.235}, "barrier for exchange with a surface atom": {"r²SCAN+rVV10": 1.113, "PBEsol": 1.068, "RPBE": 0.762}, "adsorption energy": {"r²SCAN+rVV10": -4.609, "PBEsol": -5.548, "RPBE": -4.358}, "energy after an exchange, from the adatom's lowest site": {"r²SCAN+rVV10": -1.611}}, "agreement_between_methods": ["The barrier for hopping spans 0.060 eV among these 3 methods, or 5% of their mean size.", "The adsorption energy spans 1.190 eV among these 3 methods, or 25% of their mean size.", "Of the easiest hop and exchange, exchange is lower in r²SCAN+rVV10, PBEsol and RPBE.", "They agree on the sign of each energy that more than one of them gives."], "rates_per_second": {"about": "At 25, 100, 250 and 400 °C, for crossing one copy of that saddle from the site that its barrier counts from, by transition-state theory with no tunnelling or recrossing. Every method takes r²SCAN+rVV10's prefactors, which treat the adatom alone, on a held slab, as a quantum harmonic oscillator. The prefactors haven't been checked against measurements, and an error of 0.1 eV in a barrier changes a rate 49-fold at 25 °C and 5.6-fold at 400 °C.", "hopping, in the easiest direction": {"prefactor": "6.6e12, 6.5e12, 6.4e12, 6.4e12 (from vibrations of 3.7, 4.7 and 5.9 THz at the site, and 3.7 and 4.4 THz across the saddle)", "r²SCAN+rVV10": "8.4e-10, 2.1e-5, 2.1e0, 1.3e3", "PBEsol": "1.2e-9, 2.9e-5, 2.7e0, 1.5e3", "RPBE": "8.7e-9, 1.4e-4, 8.1e0, 3.6e3", "fastest_over_slowest": "10, 6.5, 3.8, 2.8"}, "exchange with a surface atom": {"prefactor": "6.6e12, 6.5e12, 6.4e12, 6.4e12 (assumed to be that for hopping in the easiest direction, so these rates may be tenfold off or more)", "r²SCAN+rVV10": "1.0e-6, 6.0e-3, 1.2e2, 3.0e4", "PBEsol": "5.8e-6, 2.4e-2, 3.3e2, 6.4e4", "RPBE": "8.6e-1, 3.3e2, 2.9e5, 1.3e7", "fastest_over_slowest": "8.6e5, 5.5e4, 2.4e3, 4.2e2"}}, "routes_in_r²SCAN+rVV10": {"barrier for hopping, in the easiest direction": "Routes of this height span the whole plane. On the corrected potential one of them has 2 moves, of 2.9 and 2.8 Å, and advances by (-1.9, 5.4) Å.", "barrier for exchange with a surface atom": "On the corrected potential the Au atom that is pushed out ends 3.5 Å from where the adatom was."}, "sites_and_saddles_in_r²SCAN+rVV10": {"lowest site": {"place": "0.2 Å from a long bridge (the lattice's own site)", "nearest_neighbours_A": "1 Ta at 2.42, 2 Ta at 2.59", "height_over_the_clean_slab's_outermost_atom_A": 1.43, "most_displaced_atom_of_the_slab": "Ta, by 0.43 Å", "adatom's_Bader_charge_e": -0.29, "adatom's_Hirshfeld_moment_muB": 0.0, "change_in_the_work_function_eV": -0.26, "atoms_around_the_adatom_A": "Mo 0.00 0.00 0.00; Ta -1.09 -1.55 -1.50; Ta -1.72 1.34 -1.39; Ta 1.84 -1.18 -1.39; Au 1.26 1.77 -1.45; Ta 0.09 0.12 -3.58"}, "saddle of the hop": {"energy_over_the_lowest_site_eV": 1.295, "place": "a short bridge", "nearest_neighbours_A": "1 Ta at 2.39", "height_over_the_clean_slab's_outermost_atom_A": 1.88, "most_displaced_atom_of_the_slab": "Au, by 0.15 Å", "adatom's_Bader_charge_e": -0.02, "adatom's_Hirshfeld_moment_muB": 2.2, "cell's_moment_muB": 1.98, "change_in_the_work_function_eV": -0.38, "adatom's_rough_share_of_the_motion_along_the_path": 0.94, "atoms_around_the_adatom_A": "Mo 0.00 0.00 0.00; Ta 1.39 -0.06 -1.94; Au -1.71 0.04 -1.96; Ta 0.28 2.55 -1.79; Ta -0.63 -2.59 -1.83; Ta 2.22 -2.79 -1.85; Ta -2.56 2.75 -1.86"}, "saddle of the exchange": {"energy_over_the_lowest_site_eV": 1.113, "nearest_neighbours_A": "1 Ta at 2.41, 2 Ta at 2.56", "height_over_the_clean_slab's_outermost_atom_A": 1.24, "most_displaced_atom_of_the_slab": "Au, by 1.63 Å, with its neighbours 1 Mo at 2.63, 1 Ta at 2.67, 1 Ta at 2.68, 1 Ta at 2.76 Å", "adatom's_Bader_charge_e": -0.35, "adatom's_Hirshfeld_moment_muB": 0.27, "cell's_moment_muB": 0.15, "change_in_the_work_function_eV": -0.02, "adatom's_rough_share_of_the_motion_along_the_path": 0.24, "atoms_around_the_adatom_A": "Mo 0.00 0.00 0.00; Ta -1.18 -1.66 -1.29; Ta 1.76 -1.36 -1.25; Ta -1.88 1.21 -1.25; Au 1.51 2.15 -0.04; Ta 0.01 0.01 -3.32; Ta 3.73 1.38 -1.32; Ta 0.05 3.98 -1.32"}, "end of the exchange": {"energy_over_the_lowest_site_eV": -1.611, "nearest_neighbours_A": "2 Ta at 2.70, 1 Au at 2.71, 1 Ta at 2.72, 2 Ta at 2.76, 1 Ta at 2.78, 2 Ta at 3.22", "height_over_the_clean_slab's_outermost_atom_A": -0.03, "most_displaced_atom_of_the_slab": "Au, by 2.67 Å, with its neighbours 1 Ta at 2.66, 1 Mo at 2.71, 2 Ta at 2.93 Å", "place": "in the place of the atom that it pushed out", "adatom's_Bader_charge_e": -0.54, "adatom's_Hirshfeld_moment_muB": 0.0, "change_in_the_work_function_eV": -0.02, "atoms_around_the_adatom_A": "Mo 0.00 0.00 0.00; Ta -2.70 0.03 0.02; Ta 0.93 -2.54 0.02; Au 1.03 1.46 2.03; Ta -0.90 -1.27 -2.23; Ta 2.76 0.13 0.07; Ta -0.79 2.64 0.07; Ta 1.00 1.42 -2.17; Ta -1.85 1.43 -2.21; Ta 1.97 -1.27 -2.21; Ta -1.88 -2.66 0.03; Ta 2.06 2.91 0.04"}, "other site 1": {"energy_over_the_lowest_site_eV": 0.49, "place": "a long bridge (the lattice's own site)", "nearest_neighbours_A": "2 Ta at 2.44, 1 Au at 2.82, 1 Ta at 2.84", "height_over_the_clean_slab's_outermost_atom_A": 1.67, "most_displaced_atom_of_the_slab": "Au, by 0.10 Å", "adatom's_Bader_charge_e": -0.26, "adatom's_Hirshfeld_moment_muB": 0.0, "change_in_the_work_function_eV": -0.29, "atoms_around_the_adatom_A": "Mo 0.00 0.00 0.00; Ta 0.95 1.41 -1.74; Ta -1.01 -1.37 -1.74; Au 1.87 -1.33 -1.64; Ta -1.92 1.36 -1.59; Ta -0.03 0.02 -4.02"}}, "clean_surface": {"work_function_eV": {"r²SCAN+rVV10": 4.56, "PBEsol": 4.52, "RPBE": 4.27}, "top_layer's_d_band_centre_from_the_Fermi_level_eV": {"r²SCAN+rVV10": {"Au": -4.72, "Ta": 1.01}}}, "free_atom": {"moment_muB": {"r²SCAN+rVV10": 6.0, "PBEsol": 6.0, "RPBE": 6.0}}, "run_times": ["r²SCAN+rVV10 relaxation of a bulk metal in the DFT code (1 atoms): 12 s on 8 vCPUs (AMD EPYC).", "r²SCAN+rVV10 relaxation of a clean slab (64 atoms): 897 s on 16 vCPUs (AMD EPYC).", "search for sites and paths on the learned potential PET-MAD-S v1.6.0 (65 atoms): 408 s on 8 vCPUs (Intel Xeon).", "r²SCAN+rVV10 single points that steer the search in the DFT code, 7 runs (65 atoms): 511 to 2,207 s each on 16 vCPUs (Intel Xeon, Intel Xeon 6975P-C).", "search for sites and paths on the learned potential PET-OMAD-S v1.0.0, corrected to the DFT points so far, 3 runs (65 atoms): 147 to 387 s each on 8 vCPUs (AMD EPYC, Intel Xeon).", "r²SCAN+rVV10 points that settle a minimum, and its search for lower states, in the DFT code, 3 runs (65 atoms): 1,592 to 1,891 s each on 16 vCPUs (AMD EPYC).", "r²SCAN+rVV10 points that settle a saddle, and its search for lower states, in the DFT code, 3 runs (65 atoms): 2,227 to 3,255 s each on 16 vCPUs (AMD EPYC, Intel Xeon).", "r²SCAN+rVV10 single point of a clean slab, with the search for lower states, in the DFT code (64 atoms): 1,812 s on 16 vCPUs (Intel Xeon 6975P-C).", "r²SCAN+rVV10 states of a free atom in the DFT code (1 atoms): 25 s on 8 vCPUs (AMD EPYC).", "r²SCAN+rVV10 single points for the adatom's vibrations in the DFT code, 2 runs (65 atoms): 1,117 to 1,122 s each on 16 vCPUs (Intel Xeon).", "PBEsol relaxation of a bulk metal in the DFT code (1 atoms): 8 s on 8 vCPUs (AMD EPYC).", "PBEsol relaxation of a clean slab, 2 runs (64 atoms): 98 to 551 s each on 16 vCPUs (Intel Xeon).", "PBEsol single point of a clean slab, with the search for lower states, in the DFT code (64 atoms): 662 s on 16 vCPUs (Intel Xeon).", "PBEsol states of a free atom in the DFT code (1 atoms): 10 s on 8 vCPUs (AMD EPYC).", "PBEsol points that settle a minimum, and its search for lower states, in the DFT code (65 atoms): 824 s on 16 vCPUs (Intel Xeon 6975P-C).", "PBEsol points that settle a saddle, and its search for lower states, in the DFT code, 3 runs (65 atoms): 877 to 1,496 s each on 16 vCPUs (AMD EPYC, Intel Xeon).", "RPBE relaxation of a bulk metal in the DFT code (1 atoms): 9 s on 8 vCPUs (AMD EPYC).", "RPBE relaxation of a clean slab, 2 runs (64 atoms): 38 to 518 s each on 16 vCPUs (AMD EPYC).", "RPBE single point of a clean slab, with the search for lower states, in the DFT code (64 atoms): 681 s on 16 vCPUs (AMD EPYC).", "RPBE states of a free atom in the DFT code (1 atoms): 9 s on 8 vCPUs (AMD EPYC).", "RPBE points that settle a minimum, and its search for lower states, in the DFT code (65 atoms): 743 s on 16 vCPUs (AMD EPYC).", "convergence of a site or saddle in the DFT code, with no result as it ran out of memory: 1,235 s on 16 vCPUs (Intel Xeon).", "RPBE points that settle a saddle, and its search for lower states, in the DFT code (65 atoms): 4,701 s on 32 vCPUs (Intel Xeon).", "RPBE points that settle a saddle, and its search for lower states, in the DFT code, 2 runs (65 atoms): 1,230 to 2,589 s each on 16 vCPUs (AMD EPYC, Intel Xeon)."]}